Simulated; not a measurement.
{"formula": "YTe", "space_group": "P-6m2", "property": "relaxed structure and formation energy", "method": {"name": "r²SCAN+rVV10", "program": "dft"}, "notes": ["A learned potential took the relaxation's first steps, and DFT finished it. No distortion of lower symmetry was looked for, except any that an order of spins or orbitals brings, so the crystal may be unstable against one.", "The values with spin–orbit coupling rest on a further run, with no atom moved and the spins started along c. All the others leave it out.", "The hull is built from a list of measured and predicted phases of these elements, in the same method. Most of those were relaxed by a learned potential and then loosely by DFT, which in a few left the potential's cell as it was.", "In our tests the cohesive energies of 22 transition metals missed by 0.4 eV per atom on average, and a compound carries its elements' errors in proportion.", "The states at the Fermi level are averaged over about 0.1 eV.", "The formation energy is relative to hcp Y (ferromagnetic in r²SCAN+rVV10, unlike the real metal; the moments lower that metal by about 40 meV per Y atom) and trigonal Te.", "The relaxed crystal is itself among the listed phases, one from the Materials Project.", "r²SCAN+rVV10 can give a metal moments that are too large, or that the real one lacks, and can choose the wrong order."], "values": {"formation_energy_eV_per_atom": -1.569, "energy_above_hull_meV_per_atom": 9, "cohesive_energy_eV_per_atom": 4.99, "band_gap_eV": 0.0, "states_at_fermi_level_per_eV_per_atom": 0.28, "unenhanced_sommerfeld_coefficient_mJ_per_K2_per_mol_of_atoms": 0.67, "density_g_per_cm3": 6.14, "volume_Å3_per_atom": 29.29, "magnetic_order": "ferromagnetic", "kind_of_order_is_decided_in_this_method": true, "net_moment_μB_per_formula_unit": 0.84, "formation_energy_with_spin_orbit_eV_per_atom": -1.561, "band_gap_with_spin_orbit_eV": 0.0, "states_at_fermi_level_with_spin_orbit_per_eV_per_atom": 0.29, "dimensions_of_bonding": 3, "is_polar": false, "nearest_neighbours_Å": {"Y–Te": 3.11}, "neighbours": {"Y": "6 Te at 3.11 Å [YTe₆ trigonal prism]", "Te": "6 Y at 3.11 Å"}, "lowest_mixture_of_other_formulas": [{"formula": "Y5Te6", "space_group": "C2/m", "share_of_atoms": 0.688, "formation_energy_eV_per_atom": -1.663, "structure_is_from": "Alexandria"}, {"formula": "Y3Te2", "space_group": "Pnma", "share_of_atoms": 0.312, "formation_energy_eV_per_atom": -1.281, "structure_is_from": "Alexandria"}], "energy_above_that_mixture_meV_per_atom": -25}, "measured": ["Measured on TeY (Fm-3m): band gap 0 eV (a metal, no gap).", "Measured on YTe (Fm-3m): volume 28.57 Å³/atom (diffraction).", "Measured on YTe (Fm-3m): volume 28.30 Å³/atom (diffraction)."], "structure": {"cell": {"a": 4.088, "c": 4.048}, "sites": [["Y", "1a", 0, 0, 0], ["Te", "1d", "1/3", "2/3", 0.5]], "relaxed_in": "r²SCAN+rVV10", "before_relaxation": {"source": "a calculated one from the Alexandria database", "space_group": "P-6m2", "cell": {"a": 4.111, "c": 4.055}, "sites": [["Y", "1a", 0, 0, 0], ["Te", "1d", "1/3", "2/3", 0.5]]}}, "notes_on_the_results": {"notes": ["Through its 6 Te, Y shares faces with 2 Y, edges with 6 Y, and corners with 12 Y (Y–Te–Y 135°).", "The crystal lies 9 meV per atom above another structure of this formula, one built by analogy with a form of ScTe, in space group P6_3/mmc. That structure has a formation energy of −1.578 eV per atom and 29.0 Å³ per atom, and is listed with 8 atoms in its primitive cell. On its own mesh of k-points, that structure's gap is zero in r²SCAN+rVV10.", "Another structure of this formula, a measured one (COD 9008769) in space group Fm-3m, lies 26 meV per atom above the crystal.", "Its electrons could fill whole bands, but these overlap the next by at least 1.47 eV."], "on_the_method": {"known_error": "On compounds with a large volume per atom in our tests, it missed measured formation enthalpies by 0.06 eV per atom and volumes by 1.7% on average. Its competing phases and elements may have used any of our builds. Put on one zero, their energies agreed within 0.13 meV per atom in nine of ten, but about one magnetic run in fifty ended in another state."}}, "run_times": {"relaxation_and_ground_state": ["The learned potential PET-MAD, first guess at the structure, which DFT may not use (2 atoms): 13 s on 4 vCPUs (AMD EPYC).", "r²SCAN+rVV10 single point, 4 runs: from 5 s (2 atoms, 12×12×12 k-mesh, light settings) to 12 s (4 atoms, 864 k-points, spin-polarised, light settings) on 4 vCPUs (AMD EPYC), summing to 30 s.", "r²SCAN+rVV10 single point, 4 runs (spin-polarised): from 6 s (4 atoms, 864 k-points, light settings) to 20 s (8 atoms, 1,024 k-points) on 16 vCPUs (AMD EPYC), summing to 43 s.", "r²SCAN+rVV10 relaxation (2 atoms, 1,872 k-points, spin-polarised, 5 steps): 20 s on 4 vCPUs (AMD EPYC).", "r²SCAN+rVV10 relaxation, 4 runs (spin-polarised): from 8 s (4 atoms, 405 k-points, 4 steps) to 21 s (8 atoms, 1,024 k-points, 4 steps) on 16 vCPUs (AMD EPYC), summing to 59 s.", "r²SCAN+rVV10 single point with band energies (2 atoms, 16×16×16 k-mesh, bands at 278 k-points, spin-polarised): 15 s on 4 vCPUs (AMD EPYC).", "r²SCAN+rVV10 single point with density of states (2 atoms, 14×14×14 k-mesh, spin-polarised): 12 s on 4 vCPUs (AMD EPYC).", "r²SCAN+rVV10+SOC single point with density of states (2 atoms, 14×14×14 k-mesh): 12 s on 16 vCPUs (AMD EPYC).", "Together these used 36 vCPU-minutes."]}}